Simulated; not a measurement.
{"formula": "HfNiP2", "space_group": "P4/nmm", "property": "relaxed structure and formation energy", "method": {"name": "r²SCAN", "program": "dft", "known_error": "On compounds other than oxides and halides in our tests, it missed measured formation enthalpies by 0.06 eV per atom and volumes by 1.6% on average. Its competing phases and elements may have used any of our builds. Put on one zero, their energies agreed within 0.13 meV per atom in nine of ten, but about one magnetic run in fifty ended in another state."}, "notes": ["A learned potential took the relaxation's first steps, and DFT finished it. No distortion of lower symmetry was looked for, except any that an order of spins or orbitals brings, so the crystal may be unstable against one.", "The values with spin–orbit coupling rest on a further run, with no atom moved. All the others leave it out.", "The hull is built from a list of measured and predicted phases of these elements, in the same method. Most of those were relaxed by a learned potential and then loosely by DFT, which in a few left the potential's cell as it was.", "In our tests the cohesive energies of 22 transition metals missed by 0.4 eV per atom on average, and a compound carries its elements' errors in proportion.", "The states at the Fermi level are averaged over about 0.1 eV.", "A label such as P1 counts that element's sites, in the structure's order.", "The formation energy is relative to hcp Hf, ferromagnetic fcc Ni and black P (measured enthalpies usually start from red P or else from white P, which lies higher).", "Our list of phases has no other structure of this formula, so none was compared."], "values": {"formation_energy_eV_per_atom": -0.939, "energy_above_hull_meV_per_atom": 48, "cohesive_energy_eV_per_atom": 5.39, "band_gap_eV": 0.0, "states_at_fermi_level_per_eV_per_atom": 0.3, "unenhanced_sommerfeld_coefficient_mJ_per_K2_per_mol_of_atoms": 0.7, "density_g_per_cm3": 8.78, "volume_Å3_per_atom": 14.14, "magnetic_order": "none", "formation_energy_with_spin_orbit_eV_per_atom": -0.935, "band_gap_with_spin_orbit_eV": 0.0, "states_at_fermi_level_with_spin_orbit_per_eV_per_atom": 0.3, "dimensions_of_bonding": 3, "is_polar": false, "nearest_neighbours_Å": {"Ni–P": 2.27, "P–P": 2.53, "Hf–P": 2.71}, "neighbours": {"Hf": "8 P (4 at 2.71 and 4 at 2.72 Å), 4 Ni at 2.98 Å and 4 Hf at 3.58 Å", "Ni": "4 P at 2.27 Å, 4 Ni at 2.53 Å and 4 Hf at 2.98 Å [NiP₄ tetrahedron, angles 104 to 112°]", "P1": "4 P at 2.53 Å and 4 Hf at 2.71 Å", "P2": "4 Ni at 2.27 Å and 4 Hf at 2.72 Å"}, "lowest_mixture_of_other_formulas": [{"formula": "Hf2Ni3P3", "space_group": "Pnma", "share_of_atoms": 0.4, "formation_energy_eV_per_atom": -1.064, "structure_is_from": "the Materials Project"}, {"formula": "HfP", "space_group": "P6_3/mmc", "share_of_atoms": 0.3, "formation_energy_eV_per_atom": -1.437, "structure_is_from": "the Materials Project"}, {"formula": "NiP2", "space_group": "Pnnm", "share_of_atoms": 0.3, "formation_energy_eV_per_atom": -0.436, "structure_is_by_analogy": true}], "energy_above_that_mixture_meV_per_atom": 48}, "structure": {"origin_choice": 2, "cell": {"a": 3.579, "c": 8.831}, "sites": [["Hf", "2c", 0.25, 0.25, 0.2697], ["Ni", "2a", 0.75, 0.25, 0], ["P", "2b", 0.75, 0.25, 0.5], ["P", "2c", 0.25, 0.25, 0.8426]], "relaxed_in": "r²SCAN", "before_relaxation": {"source": "a calculated one from the Alexandria database", "space_group": "P4/nmm", "origin_choice": 2, "cell": {"a": 3.592, "c": 8.883}, "sites": [["Hf", "2c", 0.25, 0.25, 0.2699], ["Ni", "2a", 0.75, 0.25, 0], ["P", "2b", 0.75, 0.25, 0.5], ["P", "2c", 0.25, 0.25, 0.8403]]}}, "notes_on_the_results": {"notes": ["Through its 8 P, Hf shares faces with 4 Hf, edges with 4 Hf and 4 Ni, and corners with 4 Hf and 8 Ni. Through its 4 P, Ni shares edges with 4 Hf and 4 Ni, and corners with 8 Hf and 4 Ni (Ni–P–Ni 104°).", "The NiP₂ in the mixture lies 20 meV per atom below a measured form, which is in space group C2/c (COD 1526196).", "The relaxed crystal is itself among the listed phases, one built by analogy.", "No lower state came from starting with parallel or opposed spins.", "Its electrons could fill whole bands, but these overlap the next by at least 1.75 eV."]}, "run_times": {"relaxation_and_ground_state": ["The learned potential PET-OMat, first guess at the structure, which DFT may not use (8 atoms): 9 s on 4 vCPUs (AMD EPYC).", "r²SCAN single point, 10 runs: from 7 s (8 atoms, 294 k-points, light settings) to 22 s (16 atoms, 144 k-points, spin-polarised, light settings) on 4 vCPUs (AMD EPYC), summing to 2.0 min.", "r²SCAN single point, 2 runs (16 atoms, spin-polarised, light settings): 11 s (147 k-points) and 16 s (150 k-points) on 16 vCPUs (AMD EPYC).", "r²SCAN relaxation (8 atoms, 384 k-points, 6 steps): 18 s on 4 vCPUs (AMD EPYC).", "r²SCAN single point with band energies (8 atoms, 384 k-points, bands at 186 k-points): 15 s on 4 vCPUs (AMD EPYC).", "r²SCAN single point with density of states (8 atoms, 216 k-points, 1,728-point k-mesh for the density of states): 15 s on 4 vCPUs (AMD EPYC).", "r²SCAN+SOC single point with density of states (8 atoms, 216 k-points, 1,728-point k-mesh for the density of states): 20 s on 16 vCPUs (AMD EPYC).", "Together these used 24 vCPU-minutes."]}}